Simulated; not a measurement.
{"formula": "Ca2Pt2Sn", "space_group": "C2/c", "property": "orbital make-up of the electronic states", "method": {"name": "r²SCAN, with Löwdin's projections of the states", "program": "our DFT code", "known_error": "In our tests on 61 crystals, our DFT code and VASP agreed within 0.05 eV on a centre and 1 point on a share nine times in ten, but another choice of orbitals often changes a share by 10 to 60% of itself, and typically moves a centre by 0.1 eV, or by 0.3 for an early metal's d and 0.7 for a metal's p."}, "notes": ["Our DFT code projects the states on free atoms' orbitals, made orthogonal by Löwdin's method, and our own script averages over energy, so counts and shares are approximate.", "A shell's centre is the mean energy of the middle 80% of its filled states, over all its element's atoms, and its marks are the means around their 10% and 90% points. Its count includes its share of the bonds, so a formally empty shell has one too.", "Energies are from the Fermi level, and states are counted down to −12 eV, or −17 for Sn 5s and Sn 5p. A shell may have gaps between its marks, so its centre is a mean and needn't be a level. Weight in a distant band can pull a mark far out, and the centre too.", "Densities of states are of both spins, and are converged to about 5%, except beside narrow peaks and in dips. Those at the Fermi level are averaged over about 0.1 eV, so beside a steep edge they take in its tail.", "The rest of the states lies in shells that aren't named, such as most elements' outer s, or in no orbital, as between the atoms. Most metals' empty p shells aren't projected on, so their neighbours' counts and shares take in part of that weight.", "The empty d shell of Ca is projected on for the shares, and not for the counts.", "The d shell of Ca is wide enough to take in part of the neighbours' states, so its weight at the Fermi level can be too high.", "These states are calculated without spin–orbit coupling, which would split Pt 5d and Sn 5p."], "values": {"filled_shells": {"Pt 5d": {"electrons_per_atom": 9.3, "centre_eV": -3.37, "lower_mark_eV": -4.7, "upper_mark_eV": -2.0}, "Sn 5s": {"electrons_per_atom": 1.6, "centre_eV": -7.78, "lower_mark_eV": -9.3, "upper_mark_eV": -2.1}, "Sn 5p": {"electrons_per_atom": 3.3, "centre_eV": -3.11, "lower_mark_eV": -5.6, "upper_mark_eV": -0.5}}, "states_at_the_fermi_level_per_eV_per_atom": 0.5, "mean_states_per_eV_per_atom_in_ranges_from_the_fermi_level": {"−1.5 to 0 eV": 0.36, "−0.3 to 0 eV": 0.43, "0 to 0.3 eV": 0.53, "0 to 1.5 eV": 0.48}, "shares_at_the_fermi_level_percent": {"Sn 5p": 30, "Ca 3d": 26, "Pt 5d": 23, "Sn 5s": 1, "the rest": 20}, "states_at_the_fermi_level_per_eV_per_atom_of_its_element": {"Ca 3d": 0.33, "Pt 5d": 0.28, "Sn 5s": 0.032, "Sn 5p": 0.76}}, "structure": {"cell": {"a": 9.958, "b": 5.662, "c": 8.233, "beta": 103.23}, "sites": [["Ca", "8f", 0.1505, 0.1445, 0.1501], ["Pt", "8f", 0.1337, 0.3645, 0.4986], ["Sn", "4e", 0, 0.6466, 0.25]], "relaxed_in": "r²SCAN", "starting_structure": "a calculated one, made by putting other elements into a structure from the Materials Project or the Crystallography Open Database and relaxing it with the learned potential PET-OMat"}, "ground_state": {"method": "r²SCAN", "program": "our DFT code", "energy_above_hull_meV_per_atom": 0, "magnetic_order": "none"}, "notes_on_the_results": {"notes": ["Within 1.5 eV of the Fermi level the density of states, per eV and atom and averaged over about 0.1 eV, is highest (0.58) at +0.85 eV. Within 1.5 eV of the Fermi level it is lowest (0.17) at −0.55 eV."]}, "run_times": {"this_property": ["Our DFT code, r²SCAN single point with density of states, 2 runs (10 atoms, 320 k-points, 1,568-point k-mesh for the density of states): 37 to 41 s each on 16 vCPUs (AMD EPYC).", "Of these, the runs added for the analysis of the shells (methods run: r²SCAN) used 9.9 vCPU-minutes.", "Of these, the runs added for the analysis of the Fermi level (methods run: r²SCAN) used 11 vCPU-minutes.", "A calculation may also rest on runs that weren't added for it."]}}